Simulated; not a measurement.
{"subject": "Diffusion of one Ir adatom on Ti(0001) under 1.5% of biaxial tension", "series": ["Adatoms on Ti(0001) under 1.5% of biaxial tension, in which the adatom changes", "Ir adatoms on Ti(0001), under strain, in which the biaxial strain changes"], "substrate": "The cell has Ti₆₄ and one adatom, in 11.78 × 11.78 Å at 60°, and is 22.2 Å high. It was cut from the hcp crystal (a = 2.901 Å in PBEsol, and r²SCAN+rVV10's c/a of 1.580), with close-packed rows along x, and its lowest 32 atoms are held. In PBEsol the slab's moments of over 0.3 μB are all parallel. The clean slab was relaxed in each semilocal method, also from one random shake, which found nothing lower by over 0.02 eV. No other reconstruction was tried, whatever the real face does.", "method": {"PBEsol": "Plane-wave PAW in the DFT code, with a cutoff of 420 eV (the middle of a smooth one), 3 × 3 k-points centred on Γ, Gaussian smearing of 0.15 eV extrapolated to zero, and a dipole correction. Spin is collinear, with a free moment. Each site and saddle is converged to 0.03 eV/Å on DFT's own forces, and each saddle's DFT curvature along its path is negative or nearly zero, unless a doubt says otherwise. Forces had an SCF tolerance of 1e-6 eV an atom, which is looser than the default. Each energy had the default, and the program's search for lower electronic states. In a magnetic slab that search keeps the order of the slab's moments.", "r²SCAN+rVV10": "Converged in the same way at its own lattice constant (+0.9%), with a cutoff of 570 eV. Its points began at PBEsol's, and it had no search of its own for other sites or paths.", "RPBE": "Converged in the same way at its own lattice constant (+2.3%), with a cutoff of 420 eV. Its points began at PBEsol's, and it had no search of its own for other sites or paths.", "search": "The learned potential PET-MAD-S v1.6.0, corrected to this case's 13 PBEsol points, proposed the structures. From 6 unlike places it found 1 site and traced 1 path between sites, and 1 exchange with one surface atom, of which DFT followed the lowest if it came within about 0.6 eV of the hops. Every energy here is DFT's, but which sites a saddle joins, and the stability of each point in other directions, rest on that corrected potential. An exchange that DFT didn't follow can still end far below the adatom's lowest site.", "left_out": "The energies have no zero-point or thermal part, and no spin–orbit coupling. The cell is neutral, and the surface has no defects but those named."}, "known_errors": ["No measurement on a strained, capped, alloyed or partly covered metal was compared. Against 87 measured barriers on flat faces, mostly of metals, r²SCAN+rVV10's median error is 26% (0.08 eV), more often too high than too low, which misses our mark of 20%. Between cases that share an adatom or a substrate and differ by over 0.1 eV, it has the right order in 169 of 186 pairs, with a mean error of 47% of the mean difference. The measurements have errors too, and those of different laboratories sometimes differ severalfold. On the 67 that all three have, the median errors are 25% in r²SCAN+rVV10, 26% in PBEsol and 19% in RPBE.", "Against 26 measured adsorption energies of metal atoms, nearly all on metals, r²SCAN+rVV10's median error is 26% (0.53 eV; always guessing the measured median gives 15%), and it binds too strongly in 21. That misses our mark of 10%.", "A harder search from other starts, begun on another potential, was made for 24 random cases of this sort. It changed none of 31 barriers by over 0.03 eV, and 2 more had a value in only one of the searches. Rearranged structures are only met by chance, and it met one over 0.1 eV below the usual search's lowest in 1 of those cases. In one its lowest site was 1.6 eV (20%) higher.", "In 15 random cases on flat metals, two more layers with a finer k-mesh and more vacuum changed barriers by a mean of 0.01 eV (2% of their mean size) and at most 0.03 eV, and adsorption energies by a mean of 0.04 eV (1% or less of their mean size) and at most 0.14 eV. In 1 case the larger cell gave no barrier. In one more the two cells' lowest sites were unlike structures, 2.8 eV apart.", "In 11 random cases on flat metals, a wider cell changed barriers by a mean of 0.01 eV (3% of their mean size) and at most 0.07 eV, and adsorption energies by a mean of 0.04 eV (1% of their mean size) and at most 0.11 eV. In one more the two cells' lowest sites were unlike structures, 1.1 eV apart."], "meanings": "An adsorption energy is from the clean slab and the free atom, and is negative where the atom binds. A barrier for hopping is the highest saddle on the lowest route that was found from the adatom's lowest site to a copy of it, less that site's energy. A structure counts as rearranged, and not as a site, if an atom of the slab has left its place, or if the adatom lies over 2 Å below where it would touch the slab from above (by covalent radii).", "energies_eV": {"barrier for hopping, in the easiest direction": {"PBEsol": 0.326, "r²SCAN+rVV10": 0.21, "RPBE": 0.287}, "adsorption energy": {"PBEsol": -9.239, "r²SCAN+rVV10": -7.971, "RPBE": -7.655}}, "agreement_between_methods": ["The barrier for hopping spans 0.116 eV among these 3 methods, or 42% of their mean size.", "The adsorption energy spans 1.584 eV among these 3 methods, or 19% of their mean size.", "They agree on the sign of each energy that more than one of them gives."], "rates_per_second": {"about": "At 25, 100, 250 and 400 °C, for crossing one copy of that saddle from the site that its barrier counts from, by transition-state theory with no tunnelling or recrossing. Every method takes PBEsol's prefactors, which treat the adatom alone, on a held slab, as a quantum harmonic oscillator. The prefactors haven't been checked against measurements, and an error of 0.1 eV in a barrier changes a rate 49-fold at 25 °C and 5.6-fold at 400 °C.", "hopping, in the easiest direction": {"prefactor": "2.3e12, 2.3e12, 2.3e12, 2.3e12 (from vibrations of 2.3, 2.3 and 5.0 THz at the site, and 2.4 and 4.9 THz across the saddle)", "PBEsol": "7.2e6, 9.2e7, 1.7e9, 8.4e9", "r²SCAN+rVV10": "6.6e8, 3.4e9, 2.2e10, 6.2e10", "RPBE": "3.3e7, 3.1e8, 4.0e9, 1.6e10", "fastest_over_slowest": "91, 37, 13, 7.4"}}, "routes_in_PBEsol": {"barrier for hopping, in the easiest direction": "Routes of this height span the whole plane. On the corrected potential one of them has 1 move, of 2.9 Å, and advances by (1.5, -2.5) Å."}, "sites_and_saddles_in_PBEsol": {"lowest site": {"place": "an fcc hollow (above no atom of the second layer)", "nearest_neighbours_A": "3 Ti at 2.37", "height_over_the_clean_slab's_outermost_atom_A": 1.62, "most_displaced_atom_of_the_slab": "Ti, by 0.13 Å", "adatom's_Hirshfeld_moment_muB_along_the_top_layer's": 0.0, "change_in_the_work_function_eV": -0.05, "atoms_around_the_adatom_A": "Ir 0.00 0.00 0.00; Ti 1.46 0.83 -1.67; Ti -1.46 0.83 -1.66; Ti 0.00 -1.70 -1.66; Ti 0.00 3.30 -1.53; Ti 2.87 -1.67 -1.53; Ti -2.88 -1.67 -1.54; Ti 0.00 1.72 -3.80; Ti 1.49 -0.88 -3.80; Ti -1.50 -0.88 -3.80"}, "saddle of the hop": {"energy_over_the_lowest_site_eV": 0.326, "place": "0.3 Å from an hcp hollow (above an atom of the second layer)", "nearest_neighbours_A": "1 Ti at 2.32, 2 Ti at 2.42", "height_over_the_clean_slab's_outermost_atom_A": 1.64, "most_displaced_atom_of_the_slab": "Ti, by 0.18 Å", "adatom's_Hirshfeld_moment_muB_along_the_top_layer's": 0.0, "change_in_the_work_function_eV": -0.02, "adatom's_rough_share_of_the_motion_along_the_path": 0.57, "atoms_around_the_adatom_A": "Ir 0.00 0.00 0.00; Ti -1.25 -0.72 -1.82; Ti 1.69 -0.66 -1.59; Ti 0.27 1.80 -1.59; Ti 0.23 -3.23 -1.52; Ti -2.69 1.81 -1.52; Ti 0.31 0.18 -3.87; Ti 3.24 1.87 -1.63"}}, "clean_surface": {"work_function_eV": {"PBEsol": 4.42, "r²SCAN+rVV10": 4.02, "RPBE": 3.94}, "top_layer's_d_band_centre_from_the_Fermi_level_eV": {"PBEsol": {"Ti": 1.02}}, "largest_Hirshfeld_moment_of_an_atom_muB": {"PBEsol": 0.86, "r²SCAN+rVV10": 1.74, "RPBE": 1.25}}, "free_atom": {"moment_muB": {"PBEsol": 3.0, "r²SCAN+rVV10": 3.0, "RPBE": 3.0}}, "run_times": ["r²SCAN+rVV10 relaxation of a bulk metal in the DFT code (2 atoms): 12 s on 8 vCPUs (AMD EPYC).", "r²SCAN+rVV10 relaxation of a clean slab (64 atoms): 1,852 s on 16 vCPUs (AMD EPYC).", "PBEsol relaxation of a bulk metal in the DFT code (2 atoms): 9 s on 8 vCPUs (AMD EPYC).", "PBEsol relaxation of a clean slab, 2 runs (64 atoms): 82 to 551 s each on 16 vCPUs (Intel Xeon).", "search for sites and paths on the learned potential PET-MAD-S v1.6.0 (65 atoms): 366 s on 8 vCPUs (AMD EPYC).", "PBEsol single points that steer the search in the DFT code, 4 runs (65 atoms): 873 to 1,563 s each on 16 vCPUs (AMD EPYC, Intel Xeon).", "search for sites and paths on the learned potential PET-MAD-S v1.6.0, corrected to the DFT points so far, 2 runs (65 atoms): 134 to 272 s each on 8 vCPUs (AMD EPYC).", "PBEsol points that settle a minimum, and its search for lower states, in the DFT code (65 atoms): 1,254 s on 16 vCPUs (Intel Xeon).", "PBEsol points that settle a saddle, and its search for lower states, in the DFT code (65 atoms): 1,256 s on 16 vCPUs (Intel Xeon).", "PBEsol single point of a clean slab, with the search for lower states, in the DFT code (64 atoms): 774 s on 16 vCPUs (Intel Xeon).", "PBEsol states of a free atom in the DFT code (1 atoms): 30 s on 8 vCPUs (AMD EPYC).", "PBEsol single points for the adatom's vibrations in the DFT code, 2 runs (65 atoms): 313 to 1,244 s each on 16 vCPUs (AMD EPYC, Intel Xeon).", "r²SCAN+rVV10 single point of a clean slab, with the search for lower states, in the DFT code (64 atoms): 1,074 s on 16 vCPUs (Intel Xeon).", "r²SCAN+rVV10 states of a free atom in the DFT code (1 atoms): 242 s on 8 vCPUs (AMD EPYC).", "r²SCAN+rVV10 points that settle a minimum, and its search for lower states, in the DFT code (65 atoms): 1,353 s on 16 vCPUs (Intel Xeon).", "r²SCAN+rVV10 points that settle a saddle, and its search for lower states, in the DFT code (65 atoms): 2,455 s on 16 vCPUs (Intel Xeon).", "RPBE relaxation of a bulk metal in the DFT code (2 atoms): 9 s on 8 vCPUs (AMD EPYC).", "RPBE relaxation of a clean slab, 2 runs (64 atoms): 195 to 760 s each on 16 vCPUs (Intel Xeon, Intel Xeon Platinum 8488C).", "RPBE single point of a clean slab, with the search for lower states, in the DFT code (64 atoms): 773 s on 16 vCPUs (AMD EPYC).", "RPBE states of a free atom in the DFT code (1 atoms): 49 s on 8 vCPUs (AMD EPYC).", "RPBE points that settle a minimum, and its search for lower states, in the DFT code (65 atoms): 396 s on 16 vCPUs (AMD EPYC).", "RPBE points that settle a saddle, and its search for lower states, in the DFT code (65 atoms): 729 s on 16 vCPUs (Intel Xeon 6975P-C)."]}